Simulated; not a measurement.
{"material": "amorphous Al₀.₇Ti₀.₃O₁N₀.₄₃ on GaN", "family": "amorphous insulators on GaN and silicon carbide", "design": {"channel": "GaN", "host": "Al", "guest": "Ti", "share": 0.3, "nitrogen": 0.3}, "what": "one cell of amorphous Al₀.₇Ti₀.₃O₁N₀.₄₃", "formula": "Al35Ti15N21O51", "method": "Quenched from the melt with the learned potential PET-MAD, which also gave the vibrations, and relaxed with its cell in r²SCAN (our DFT code). The gap with vibrations is from one snapshot, so its difference from the gap at rest is noisy. A gap is at Γ. It passes over one filled level for every 20 anions, and up to as many empty ones that are spread over fewer than ten atoms. The optical permittivity is from r²SCAN in VASP.", "check_against_measurements": {"summary": "Barriers for holes were compared with 18 photoemission values from three groups, mostly of simple oxides on GaN. A change of insulator within one group's values was 0.63 eV off, against 1.03 eV for predicting no change, but among the metal oxides alone it was hardly better than predicting no change. Barriers for electrons failed the same check (1.6 eV off, no better than no change), and oxynitrides, the interface's own dipole and the other properties are unchecked.", "properties": {"barrier for holes": {"bar": "missed, with an error in a change of 0.63 eV, where 0.5 was allowed and predicting no change gives 1.03", "least_change_taken_as_resolved": "0.65 eV"}}, "failed": {"barrier for electrons": "an error in a change of 1.63 eV, against a bar of 0.50 and 1.60 for predicting no change"}}, "known_limit": "Against 12 measured cases on GaN and SiC, ten of this method's conduction edges were within about 0.8 eV, as often high as low. MgO's was about 3 eV too low, and that of an oxide of Al and Ti 1.5 eV too high. So a change in the barrier for electrons between insulators was no better than predicting none.", "caveats": ["By our own rule, a cell is partly crystallised if its cations' strongest Bragg peak is over half a perfect crystal's. Glassy ones have 0.15 to 0.4 of it, and some lie between.", "The hybrid's gaps of these glasses can miss those of real films by about 2 eV either way. Silica's is 9.9 eV against a measured 8.9 (Afanas'ev and Stesmans, 2000), and MgO's barriers on GaN are 2.3 eV for holes and 0.1 for electrons, against a measured 1.2 and 2.8 (Supardan and colleagues, 2019)."], "quench_ps": 14.1, "partly_crystallised": false, "density_g_cm3": 3.374, "optical_permittivity_zz": 4.189, "gap_ev": {"r2scan": 2.989, "hse06": 4.102, "dielectric_dependent_pbe0": 4.764, "dielectric_dependent_pbe0_with_vibrations": 4.427}, "cations": {"Al": {"anions_around": 4.457, "median_bond_angstrom": 1.837}, "Ti": {"anions_around": 5.533, "median_bond_angstrom": 1.986}}, "largest_force_left_ev_angstrom": 0.052, "structure_from_learned_potential": {"lattice_angstrom": [[11.118, 0.0, 0.0], [0.0, 11.118, 0.0], [0.0, 0.0, 11.118]], "sites_fractional": [["O", 0.114, 0.7727, 0.7745], ["O", 0.3405, 0.6901, 0.2897], ["O", 0.3034, 0.475, 0.2453], ["O", 0.9492, 0.169, 0.7135], ["Al", 0.3508, 0.4688, 0.8885], ["O", 0.6462, 0.6207, 0.1594], ["Al", 0.1767, 0.4222, 0.6793], ["O", 0.4418, 0.9464, 0.6817], ["Al", 0.4434, 0.5608, 0.2355], ["N", 0.8976, 0.4614, 0.574], ["O", 0.2635, 0.6107, 0.8914], ["O", 0.0506, 0.9159, 0.1048], ["Al", 0.9811, 0.4499, 0.2745], ["N", 0.2103, 0.0521, 0.7027], ["Al", 0.736, 0.7566, 0.8226], ["O", 0.4273, 0.1776, 0.7434], ["Al", 0.8369, 0.755, 0.58], ["Al", 0.2816, 0.6808, 0.0382], ["Al", 0.4882, 0.1391, 0.0408], ["Al", 0.0647, 0.2263, 0.3316], ["Ti", 0.763, 0.6542, 0.2833], ["Ti", 0.1044, 0.4714, 0.0111], ["Ti", 0.903, 0.2579, 0.8473], ["Al", 0.0636, 0.9978, 0.2393], ["O", 0.997, 0.1401, 0.2171], ["Al", 0.2255, 0.6605, 0.7423], ["Ti", 0.0761, 0.8323, 0.4478], ["O", 0.8087, 0.9492, 0.1241], ["Al", 0.2758, 0.2981, 0.4579], ["O", 0.0061, 0.3295, 0.9496], ["O", 0.5027, 0.1966, 0.3436], ["Al", 0.6034, 0.9169, 0.6081], ["O", 0.8167, 0.2361, 0.5546], ["N", 0.5556, 0.5723, 0.6411], ["Ti", 0.1795, 0.0391, 0.5487], ["O", 0.1521, 0.3445, 0.5449], ["Al", 0.6684, 0.4765, 0.8904], ["Al", 0.5573, 0.6881, 0.0258], ["N", 0.4237, 0.3561, 0.4951], ["N", 0.325, 0.4421, 0.7297], ["O", 0.5105, 0.4254, 0.8765], ["O", 0.0344, 0.3706, 0.7334], ["Al", 0.1926, 0.6116, 0.2708], ["Al", 0.5125, 0.691, 0.7653], ["N", 0.9635, 0.9459, 0.3664], ["O", 0.7452, 0.2872, 0.2013], ["O", 0.7592, 0.1033, 0.3656], ["N", 0.2987, 0.8411, 0.0964], ["O", 0.4242, 0.6081, 0.0796], ["O", 0.1287, 0.5718, 0.6419], ["N", 0.862, 0.6856, 0.7353], ["Al", 0.7874, 0.2584, 0.3517], ["Ti", 0.3084, 0.8572, 0.2617], ["O", 0.4452, 0.0333, 0.9348], ["O", 0.623, 0.7994, 0.7171], ["O", 0.9377, 0.7702, 0.984], ["N", 0.025, 0.9396, 0.5935], ["O", 0.7209, 0.4, 0.018], ["N", 0.5759, 0.0653, 0.5297], ["Ti", 0.9104, 0.506, 0.7435], ["Ti", 0.8848, 0.9615, 0.9718], ["Al", 0.0194, 0.2165, 0.07], ["Ti", 0.894, 0.0163, 0.5205], ["N", 0.2376, 0.8784, 0.4948], ["Ti", 0.5765, 0.656, 0.5007], ["O", 0.828, 0.5027, 0.2475], ["Al", 0.028, 0.5616, 0.5118], ["O", 0.4463, 0.7512, 0.8997], ["O", 0.5116, 0.8126, 0.5074], ["N", 0.1332, 0.6263, 0.107], ["O", 0.4354, 0.9819, 0.2908], ["N", 0.7747, 0.9102, 0.5657], ["N", 0.6453, 0.6376, 0.8933], ["O", 0.7725, 0.9028, 0.8789], ["Ti", 0.5929, 0.0538, 0.3658], ["O", 0.7417, 0.677, 0.4635], ["Al", 0.0169, 0.7531, 0.1282], ["Al", 0.4561, 0.4426, 0.6319], ["Al", 0.53, 0.3601, 0.3664], ["Al", 0.3557, 0.0341, 0.7881], ["O", 0.2151, 0.0119, 0.2769], ["N", 0.2273, 0.2454, 0.3136], ["O", 0.9382, 0.3202, 0.3655], ["Al", 0.3428, 0.1202, 0.2789], ["Al", 0.7205, 0.2209, 0.0547], ["N", 0.0815, 0.5376, 0.3646], ["Al", 0.3703, 0.8418, 0.5831], ["O", 0.3189, 0.1442, 0.5072], ["O", 0.3761, 0.1962, 0.1354], ["Al", 0.407, 0.8841, 0.9762], ["O", 0.0289, 0.9729, 0.8811], ["O", 0.5538, 0.8456, 0.065], ["O", 0.9757, 0.7124, 0.5112], ["Al", 0.1019, 0.9329, 0.7466], ["Ti", 0.9846, 0.2792, 0.59], ["O", 0.1332, 0.7833, 0.2888], ["Al", 0.649, 0.9403, 0.139], ["O", 0.5222, 0.5646, 0.381], ["N", 0.881, 0.7455, 0.2341], ["Ti", 0.4692, 0.1863, 0.5713], ["O", 0.5909, 0.2193, 0.946], ["O", 0.5394, 0.4197, 0.2179], ["Ti", 0.743, 0.3742, 0.5909], ["O", 0.0138, 0.5566, 0.8768], ["Al", 0.529, 0.2771, 0.8136], ["O", 0.6157, 0.0938, 0.1259], ["O", 0.265, 0.9296, 0.8854], ["O", 0.3586, 0.7154, 0.6793], ["Al", 0.1557, 0.9802, 0.9923], ["N", 0.7855, 0.3971, 0.7829], ["N", 0.8591, 0.153, 0.9793], ["Al", 0.6927, 0.4437, 0.1666], ["Al", 0.8312, 0.9015, 0.278], ["O", 0.1465, 0.1295, 0.0347], ["O", 0.6698, 0.8989, 0.2942], ["O", 0.6804, 0.3614, 0.4271], ["Ti", 0.2569, 0.3369, 0.1626], ["O", 0.0464, 0.154, 0.4819], ["N", 0.0739, 0.3678, 0.1575], ["N", 0.2538, 0.3986, 0.0005], ["O", 0.5797, 0.3184, 0.6645], ["Al", 0.9866, 0.7115, 0.8488]]}, "structure_after_r2scan": {"lattice_angstrom": [[10.809, 0.223, 0.025], [0.223, 11.277, -0.124], [0.025, -0.124, 11.2]], "sites_fractional": [["O", 0.1262, 0.7666, 0.7651], ["O", 0.3461, 0.6955, 0.2723], ["O", 0.3061, 0.483, 0.2431], ["O", 0.938, 0.1736, 0.7083], ["Al", 0.3535, 0.4789, 0.8954], ["O", 0.6384, 0.6107, 0.1527], ["Al", 0.1743, 0.4215, 0.6794], ["O", 0.4481, 0.9406, 0.6933], ["Al", 0.4543, 0.5678, 0.2266], ["N", 0.8891, 0.4725, 0.5746], ["O", 0.2652, 0.619, 0.8922], ["O", 0.0385, 0.9051, 0.108], ["Al", 0.9828, 0.449, 0.2786], ["N", 0.2081, 0.0613, 0.7119], ["Al", 0.7462, 0.755, 0.8284], ["O", 0.426, 0.1784, 0.7519], ["Al", 0.8403, 0.7623, 0.586], ["Al", 0.2728, 0.6814, 0.0401], ["Al", 0.4862, 0.1383, 0.0355], ["Al", 0.0628, 0.2179, 0.3346], ["Ti", 0.7507, 0.651, 0.2835], ["Ti", 0.0985, 0.4655, 0.0112], ["Ti", 0.9009, 0.2569, 0.8467], ["Al", 0.0548, 0.994, 0.2386], ["O", 0.9943, 0.1399, 0.2167], ["Al", 0.2403, 0.6452, 0.736], ["Ti", 0.0814, 0.8394, 0.4547], ["O", 0.8034, 0.9435, 0.1254], ["Al", 0.2715, 0.3005, 0.456], ["O", 0.0143, 0.3171, 0.9462], ["O", 0.4961, 0.1903, 0.342], ["Al", 0.6045, 0.9169, 0.6157], ["O", 0.8113, 0.2532, 0.5461], ["N", 0.582, 0.5511, 0.6303], ["Ti", 0.1809, 0.0454, 0.5591], ["O", 0.1451, 0.3476, 0.5445], ["Al", 0.6748, 0.4717, 0.8971], ["Al", 0.5588, 0.6852, 0.0195], ["N", 0.418, 0.3634, 0.4918], ["N", 0.3242, 0.4586, 0.7319], ["O", 0.5141, 0.4279, 0.8791], ["O", 0.031, 0.3693, 0.7331], ["Al", 0.1879, 0.6198, 0.2704], ["Al", 0.5302, 0.6779, 0.762], ["N", 0.9586, 0.9455, 0.3684], ["O", 0.7437, 0.2828, 0.2084], ["O", 0.7524, 0.1102, 0.3741], ["N", 0.2855, 0.8458, 0.0829], ["O", 0.4225, 0.6049, 0.0679], ["O", 0.1246, 0.5684, 0.6421], ["N", 0.872, 0.6872, 0.7326], ["Al", 0.7862, 0.2623, 0.3631], ["Ti", 0.3092, 0.8597, 0.2522], ["O", 0.4411, 0.0284, 0.9374], ["O", 0.6362, 0.7824, 0.7057], ["O", 0.9277, 0.7634, 0.9718], ["N", 0.028, 0.9469, 0.5993], ["O", 0.7235, 0.3919, 0.0226], ["N", 0.5674, 0.0648, 0.5369], ["Ti", 0.9096, 0.5078, 0.7449], ["Ti", 0.878, 0.9618, 0.9721], ["Al", 0.0221, 0.2079, 0.0679], ["Ti", 0.8931, 0.0192, 0.5263], ["N", 0.2444, 0.8865, 0.5046], ["Ti", 0.5879, 0.6637, 0.5039], ["O", 0.8239, 0.501, 0.2511], ["Al", 0.0261, 0.5671, 0.5118], ["O", 0.4586, 0.7492, 0.8908], ["O", 0.5176, 0.8185, 0.509], ["N", 0.1257, 0.6277, 0.108], ["O", 0.4355, 0.9815, 0.2741], ["N", 0.7749, 0.9165, 0.5719], ["N", 0.6588, 0.6317, 0.891], ["O", 0.7605, 0.9058, 0.8804], ["Ti", 0.5947, 0.0529, 0.3738], ["O", 0.752, 0.6848, 0.4643], ["Al", 0.9978, 0.7465, 0.1149], ["Al", 0.4575, 0.4439, 0.6288], ["Al", 0.5242, 0.3467, 0.3633], ["Al", 0.3567, 0.037, 0.7928], ["O", 0.2104, 0.0112, 0.2756], ["N", 0.2259, 0.2475, 0.3114], ["O", 0.9405, 0.3235, 0.3668], ["Al", 0.3394, 0.1197, 0.2683], ["Al", 0.7195, 0.2165, 0.0607], ["N", 0.0809, 0.5415, 0.3641], ["Al", 0.3763, 0.84, 0.5917], ["O", 0.3121, 0.1548, 0.516], ["O", 0.3732, 0.2005, 0.1319], ["Al", 0.4072, 0.8786, 0.9677], ["O", 0.0276, 0.9574, 0.8849], ["O", 0.5501, 0.8398, 0.0682], ["O", 0.9848, 0.7214, 0.515], ["Al", 0.1194, 0.9279, 0.7555], ["Ti", 0.9761, 0.2836, 0.5871], ["O", 0.1434, 0.7871, 0.3002], ["Al", 0.6385, 0.9403, 0.1434], ["O", 0.5467, 0.6039, 0.3649], ["N", 0.8699, 0.7373, 0.2291], ["Ti", 0.4656, 0.1904, 0.5811], ["O", 0.5891, 0.218, 0.9462], ["O", 0.5369, 0.4203, 0.2259], ["Ti", 0.7295, 0.4011, 0.5916], ["O", 0.017, 0.5537, 0.8761], ["Al", 0.5289, 0.2795, 0.8164], ["O", 0.615, 0.0931, 0.1216], ["O", 0.2635, 0.9234, 0.8725], ["O", 0.3754, 0.7035, 0.6704], ["Al", 0.1588, 0.9596, 0.9992], ["N", 0.7848, 0.3976, 0.7822], ["N", 0.8615, 0.1501, 0.98], ["Al", 0.6935, 0.4363, 0.1713], ["Al", 0.83, 0.893, 0.2773], ["O", 0.1469, 0.1093, 0.0361], ["O", 0.6663, 0.9026, 0.2978], ["O", 0.6719, 0.3704, 0.4266], ["Ti", 0.2587, 0.346, 0.1669], ["O", 0.0426, 0.1537, 0.4824], ["N", 0.0728, 0.3688, 0.1538], ["N", 0.2558, 0.4028, 0.0016], ["O", 0.573, 0.3154, 0.6673], ["Al", 0.9992, 0.7084, 0.8409]]}, "run_times": ["r²SCAN and HSE06 on the channel's crystal in our DFT code (4 atoms): 11 s on 16 vCPUs (Intel Xeon).", "melt, quench and vibrations of the glass with PET-MAD, 6 runs (122 atoms): 1,726 to 3,180 s each on 4 vCPUs (AMD EPYC).", "r²SCAN relaxation of the glass in our DFT code, 6 runs (122 atoms): 132 to 579 s each on 16 vCPUs (AMD EPYC, Intel Xeon).", "levels of the glass in our DFT code, once with HSE06 and twice with dielectric-dependent PBE0, 6 runs (122 atoms): 209 to 655 s each on 16 vCPUs (AMD EPYC, Intel Xeon).", "melt and quench of the insulator on the channel with PET-MAD, 10 runs (305 atoms): 1,195 to 13,867 s each on 16 vCPUs (AMD EPYC, Intel Xeon).", "r²SCAN relaxation of the stack in our DFT code, 10 runs (395 atoms): 395 to 746 s each on 16 vCPUs (AMD EPYC, Intel Xeon)."]}